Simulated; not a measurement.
{"material": "amorphous Ta₇₈Bi₂₂ oxide", "family": "optical oxide films and glasses", "design": {"base": "Ta", "second": "Bi", "second_percent": 22, "third": null, "third_percent": 0, "fourth": null, "fourth_percent": 0}, "nominal_atomic_percent": {"Bi": 6.71, "O": 69.51, "Ta": 23.78}, "method": "One cell of this glass, which learned potentials quenched from the melt and DFT then relaxed. One cell's values scatter about the glass's. Springs kept the hot anions from pairing. So fast a quench leaves more disorder than a real glass has, and the composition may really crystallise or unmix. VASP then calculated the cells in r²SCAN+rVV10 at one k-point, without spin. A cell counts as relaxed if no force is over 0.15 eV/Å. A learned potential proposes how the ions follow a strain or a field, and directions in which it slides are pinned. That can leave one cell's modulus a fifth too high. The moduli are Voigt's averages, an upper bound. Neighbours are counted within 1.32 times the cation's usual distance to its three nearest anions, and their means are over the cations. The mean bond length averages each kind of bond's median. The formation energy is from the elements' crystals and molecules, whose runs had their own cutoff and k-meshes, with no correction. The electrons' responses are plain r²SCAN's. ε∞ and the Born charges are from our DFT code, by perturbation theory on a 3×3×3 mesh, and the ions' part of κ from its r²SCAN+rVV10 forces at one k-point. For the charges and the ions' part, our DFT code first relaxed each cell's atoms and volume again, in r²SCAN+rVV10. ε∞, the other values and any relaxed structure shown are of the cells as VASP had relaxed them. The spectrum is VASP's, of independent electrons on a 2×2×2 mesh, with the empty bands raised by HSE06's shift. Tauc's line is fitted where α is 30,000 to 200,000 per cm, and no gap is given where it ends well below the cells' lowest transitions. The index is at 633 nm, from our DFT code's ε∞, with that spectrum's dispersion.", "check_against_measurements": {"summary": "Against measurements on dense films and bulk glasses of oxides and oxynitrides, this method's mean error, and its root-mean-square error in a change, were: density 1% low and 5% (45 cases); Young's modulus 18% low and 21% (29 cases); index 1% high and 3% (34 cases); dielectric constant κ 3% low and 37% (76 cases); Tauc gap 13% low and 23% (31 cases, and 1 with no value). Over amorphous materials of all sorts, they were 1% high and 2% for 50 bond lengths, and 1% high and 13% for 53 coordination numbers. No formation energy or thermal conductivity was compared. Those cases had ε∞, the Born charges and the forces from VASP, so the index and κ with our DFT code's haven't been compared with measurements.", "properties": {"density": {"bar": "met", "least_change_taken_as_resolved": "12%"}, "Young's modulus": {"bar": "missed, with an error in a change of 21% (23% among films), against a bar of 11% and 64% for predicting no change", "least_change_taken_as_resolved": "26%"}, "refractive index": {"bar": "missed, with an error in a change of 4.1% among films, against a bar of 3.5% and 19% for predicting no change", "least_change_taken_as_resolved": "7%"}, "dielectric constant κ": {"bar": "missed, with an error in a change of 37% (45% among films), against a bar of 15% and 90% for predicting no change", "least_change_taken_as_resolved": "57%"}, "Tauc gap": {"bar": "missed, with an error in a change of 23%, against a bar of 9% and 39% for predicting no change", "least_change_taken_as_resolved": "26%"}, "mean bond length": {"bar": "missed, with an error in a change of 2.7% among films, against a bar of 2% and 22% for predicting no change", "least_change_taken_as_resolved": "4%"}, "mean coordination number": {"bar": "missed, with an error in a change of 13% (15% among films), against a bar of 10% and 69% for predicting no change", "least_change_taken_as_resolved": "17%"}}}, "atoms_in_the_cell": {"Bi": 6, "O": 69, "Ta": 24}, "density_g_per_cm3": 7.638, "youngs_modulus_gpa": 73.167, "mean_coordination": 5.533, "mean_bond_length_angstrom": 2.018, "formation_energy_ev_per_atom": -2.772, "static_dielectric_constant": 23.56, "refractive_index": 2.154, "tauc_gap_ev": 4.341, "bulk_modulus_gpa": 63.78, "shear_modulus_gpa": 27.952, "electronic_dielectric_constant": 4.428, "hse06_gap_between_levels_at_gamma_ev": 4.395, "failures": [], "structure_from_the_learned_potential": {"cubic_cell_side_angstrom": 11.371, "positions_angstrom": {"Bi": [[8.135, 0.275, 9.177], [7.937, 6.182, 2.753], [2.103, 5.089, 7.552], [5.164, 0.949, 2.592], [5.605, 10.014, 7.585], [3.332, 4.561, 2.25]], "O": [[10.536, 3.907, 0.509], [7.679, 4.428, 4.875], [4.883, 9.55, 0.781], [1.833, 8.878, 1.448], [8.067, 6.801, 6.152], [1.16, 9.768, 4.67], [11.127, 6.903, 10.58], [6.947, 5.603, 8.612], [10.146, 8.861, 6.113], [2.947, 10.222, 9.848], [1.715, 6.903, 8.68], [5.588, 1.946, 4.544], [1.463, 3.449, 1.423], [5.458, 6.217, 6.602], [0.242, 4.332, 6.474], [8.358, 2.051, 6.537], [5.98, 3.537, 6.521], [3.255, 0.87, 5.57], [6.974, 8.11, 2.087], [8.511, 8.186, 10.941], [8.844, 4.419, 7.354], [1.318, 6.001, 1.237], [8.762, 8.56, 3.905], [1.435, 4.76, 3.602], [0.986, 1.768, 3.873], [8.386, 3.136, 10.622], [5.893, 7.491, 10.683], [2.271, 9.786, 7.085], [9.597, 7.288, 8.387], [3.292, 9.905, 3.571], [3.698, 3.051, 8.062], [10.623, 9.803, 2.398], [9.902, 1.633, 8.605], [2.746, 7.885, 10.732], [6.475, 10.7, 3.554], [2.794, 6.432, 6.065], [6.758, 10.31, 10.341], [8.479, 1.925, 3.768], [4.232, 8.265, 8.344], [10.425, 1.056, 1.961], [0.494, 1.663, 11.053], [6.506, 2.182, 1.393], [2.238, 4.728, 10.28], [4.571, 9.665, 5.793], [10.64, 9.83, 11.101], [3.178, 7.142, 3.51], [9.076, 9.775, 8.616], [7.347, 9.558, 6.009], [5.709, 7.672, 4.356], [5.288, 0.952, 7.277], [8.049, 10.326, 1.242], [7.339, 5.034, 1.096], [10.8, 2.246, 5.705], [0.262, 7.723, 3.72], [4.621, 4.879, 4.126], [10.619, 3.591, 3.443], [10.952, 3.709, 9.035], [2.636, 0.027, 1.038], [3.548, 2.386, 2.155], [4.312, 5.518, 9.043], [9.319, 0.77, 10.891], [4.825, 4.319, 0.269], [3.232, 2.224, 10.653], [2.712, 3.349, 5.661], [5.891, 3.063, 9.788], [0.437, 9.081, 9.03], [10.19, 11.162, 4.539], [9.96, 6.054, 2.177], [6.864, 8.208, 8.142]], "Ta": [[1.023, 3.405, 4.875], [1.554, 6.393, 10.767], [2.108, 1.847, 0.665], [5.595, 6.963, 8.94], [10.392, 1.484, 3.793], [11.268, 4.73, 2.037], [9.793, 10.832, 1.041], [4.356, 6.449, 5.006], [10.134, 8.399, 9.885], [2.921, 10.457, 5.379], [4.428, 2.304, 6.455], [6.896, 8.943, 0.265], [6.756, 3.533, 0.164], [3.141, 9.713, 0.289], [8.667, 8.347, 7.152], [10.098, 3.075, 7.325], [7.356, 2.604, 5.096], [6.945, 9.082, 4.149], [1.943, 8.488, 3.243], [10.264, 2.615, 10.445], [2.236, 8.807, 8.679], [10.55, 9.247, 4.261], [4.161, 3.776, 9.882], [7.175, 5.23, 6.768]]}}, "structure_relaxed_by_dft": {"cubic_cell_side_angstrom": 11.336, "positions_angstrom": {"Bi": [[8.087, 0.322, 9.156], [7.878, 6.178, 2.862], [2.142, 5.07, 7.527], [5.077, 0.893, 2.593], [5.541, 9.977, 7.578], [3.346, 4.615, 2.217]], "O": [[10.517, 3.945, 0.517], [7.683, 4.445, 4.8], [4.845, 9.575, 0.765], [1.765, 8.866, 1.43], [8.002, 6.805, 6.103], [1.157, 9.709, 4.647], [11.046, 6.842, 10.552], [6.916, 5.561, 8.601], [10.117, 8.809, 6.112], [2.874, 10.224, 9.812], [1.69, 6.855, 8.675], [5.583, 2.003, 4.468], [1.453, 3.494, 1.422], [5.415, 6.179, 6.598], [0.274, 4.327, 6.435], [8.389, 2.09, 6.46], [6.023, 3.531, 6.475], [3.308, 0.858, 5.524], [6.89, 8.17, 2.103], [8.441, 8.139, 10.922], [8.86, 4.452, 7.297], [1.297, 6.045, 1.258], [8.689, 8.556, 3.93], [1.475, 4.779, 3.597], [1.062, 1.74, 3.853], [8.358, 3.143, 10.604], [5.828, 7.458, 10.663], [2.27, 9.79, 7.063], [9.492, 7.239, 8.37], [3.275, 9.87, 3.516], [3.756, 2.962, 8.029], [10.526, 9.724, 2.397], [9.886, 1.662, 8.574], [2.712, 7.881, 10.707], [6.478, 10.758, 3.584], [2.745, 6.465, 6.033], [6.712, 10.287, 10.276], [8.511, 1.925, 3.689], [4.155, 8.201, 8.322], [10.51, 0.997, 1.962], [0.499, 1.705, 11.005], [6.469, 2.044, 1.375], [2.26, 4.703, 10.297], [4.547, 9.561, 5.73], [10.616, 9.765, 11.077], [3.205, 7.103, 3.443], [9.017, 9.741, 8.602], [7.29, 9.575, 6.037], [5.718, 7.623, 4.348], [5.41, 0.926, 7.131], [7.993, 10.336, 1.206], [7.326, 4.881, 1.281], [10.852, 2.201, 5.694], [0.264, 7.659, 3.734], [4.61, 4.867, 4.119], [10.645, 3.57, 3.458], [10.934, 3.754, 8.998], [2.586, 0.04, 1.083], [3.543, 2.435, 2.131], [4.28, 5.446, 8.989], [9.323, 0.792, 10.862], [4.863, 4.307, 0.252], [3.22, 2.185, 10.638], [2.76, 3.339, 5.647], [5.885, 2.948, 9.8], [0.383, 9.02, 8.969], [10.191, 11.113, 4.547], [9.898, 6.042, 2.245], [6.795, 8.169, 8.114]], "Ta": [[1.059, 3.395, 4.846], [1.529, 6.368, 10.72], [2.079, 1.868, 0.707], [5.538, 6.918, 8.909], [10.42, 1.464, 3.784], [11.246, 4.764, 2.057], [9.756, 10.799, 1.017], [4.333, 6.444, 4.997], [10.053, 8.338, 9.864], [2.911, 10.415, 5.342], [4.477, 2.294, 6.382], [6.828, 8.927, 0.272], [6.726, 3.463, 0.228], [3.087, 9.709, 0.287], [8.611, 8.344, 7.131], [10.099, 3.087, 7.279], [7.377, 2.612, 5.005], [6.886, 9.101, 4.149], [1.933, 8.433, 3.213], [10.238, 2.663, 10.412], [2.193, 8.79, 8.653], [10.514, 9.197, 4.256], [4.162, 3.693, 9.844], [7.162, 5.218, 6.759]]}}, "run_times": ["r²SCAN response to a field in our DFT code, 8 runs (98 to 99 atoms): 42 to 51 s each on one H100.", "r²SCAN+rVV10 relaxation in our DFT code, 4 runs (98 to 99 atoms): 74 to 156 s each on 8 vCPUs (AMD EPYC, Intel Xeon).", "r²SCAN+rVV10 force constants in our DFT code, along moves proposed by the learned potential PET-MAD-S 1.6, 4 runs (98 to 99 atoms): 173 to 258 s each on 8 vCPUs (AMD EPYC, Intel Xeon)."]}